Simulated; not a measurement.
{"defect": "Zn in place of Hf", "place": "0.9 Å into the amorphous HfO₂ from interface 2, amorphous In₃GaZn₂O₈ over amorphous HfO₂", "stack": "amorphous HfO₂ on amorphous In₃GaZn₂O₈", "series": ["Zn on the Hf site of amorphous HfO₂ in a stack of amorphous HfO₂ on amorphous In₃GaZn₂O₈, by its depth at interface 2, amorphous In₃GaZn₂O₈ over amorphous HfO₂"], "model": "The clean cell has 260 atoms and is 11.0 × 11.0 Å in the plane. It repeats 14 Å of amorphous In₃GaZn₂O₈ and 12 Å of amorphous HfO₂, with no vacuum. The periodic stack has 14 Å of amorphous In₃GaZn₂O₈ and 12 Å of amorphous HfO₂, with two abrupt interfaces and no hydrogen. Both glasses were melted and quenched together, with walls to keep their cations from mixing, on the learned potential NEP89, and then annealed on the learned potential PET-MAD, while a restraint kept the layers from polarising along the normal. This one was chosen from 8 that r²SCAN relaxed, by their energies, gaps, built-in fields and odd coordinations. It was quenched as InGaZnO₄, and In then replaced half of the Ga, evenly in depth and on the sites with more neighbours. r²SCAN aged it by keeping whichever of 812 local disturbances lowered it, and relaxed its atoms and its period at a fixed area. The glass rearranged on that replacement, with atoms moving by up to 2.3 Å, so a site may have other neighbours than in the InGaZnO₄ stack. The disorder of so small a cell leaves a built-in field of about 0.4 V/nm in the amorphous In₃GaZn₂O₈, in r²SCAN. It is one model of many possible local structures.", "method": "Plane-wave PAW DFT in our DFT code, with waves that fade out about a cutoff of 510 eV and end at 561, the one k-point (¼, ¼, ¼) and 0.01 eV of Gaussian smearing. The meta-GGA r²SCAN and the screened hybrid HSE06 each relaxed all the atoms, at a fixed lattice. The learned potential PET-MAD, which knows no charge, relaxed 44 starts near this site and proposed 14 forms. Rough neutral single points, and then the relaxed states' orbitals, suggested which charges could be stable with the Fermi level between about -0.2 and 3.9 eV on HSE06's scale below. No charge past ±4 was tried, nor past ±2 in a cell that differs from the clean one only by an O atom or an added H. r²SCAN relaxed the likeliest forms, and some that were built by rule, with the charge +4, +3, +2, +1, 0, −1 or −2. In each charge that it held, it also relaxed any new form among the lowest two that another learned potential found from those forms and 32 or more distortions. That search had two rounds, whose starts and forms are counted together, repeats included. The second had more and other distortions, and handed up to twice as many forms to r²SCAN. HSE06 relaxed the lowest of them and further starts, with the charge +2, +1, 0, −1 or −2. Each charge's lowest state was then solved again, in every functional, with a free spin and a search for lower electronic states. A charge counts only if it stays at the defect. Its periodic images are removed by this study's own solution of Komsa and Pasquarello's model, with a Gaussian charge and a fitted dipole between layers of calculated permittivity, lined up at the far atoms. As a check, HSE06 relaxed each state again in a cell of twice the area, without that search. A layer's band edges are calculated apart, in the same functional on a k-mesh, and lined up by the potential at its inner atoms. They are the bulk material's, and lack a thin layer's confinement, though a monolayer's are those of the lone sheet. A crystal's have r²SCAN's shift from spin–orbit coupling, which nothing else has, and a glass's lie in the tails of its bands. No energy has vibrations or temperature.", "known_errors": "Against 10 measured levels of dangling bonds at Si and SiC under SiO₂, HSE06 was 0.58 eV off on average (28% of the gap). That failed our check, as it did no better between like cases than predicting no change. On Si its +1/0 levels were on average 0.31 eV too low (28%), and its 0/−1 levels 0.13 eV too high (12%). On SiC those of a C adatom over a second-layer C, which may not be the measured centre, were 2.01 eV too high (62%). Against 46 measured levels of main-group defects in bulk crystals, placed in the middle of such stacks' channels, HSE06 gave a value for 43, and was 0.13 eV off on average (7% of the gap). That missed our marks, but beat predicting no change between like cases. Against 24 measured levels of transition metals placed likewise, HSE06 was 0.18 eV off on average (13% of the gap). That passed our check. Against 9 measured levels in insulators, which are less surely assigned, HSE06 gave a value for 7, and was 0.54 eV off on average (8% of the insulator's calculated gap), mostly too low. That missed our marks, but beat predicting no change between like cases. Against 36 measured valence offsets at insulators, HSE06 was 0.73 eV off on average (36% of their size), mostly too low. That missed our marks, but beat predicting no change between like cases. HSE06's isotropic hyperfine couplings were a median of 22% from 9 measured ones. That missed our marks, but beat predicting no change between like cases. A 4×4 k-mesh moved r²SCAN's formation energies of seven defects by up to 0.03 eV (about 1%) in a stack on Si that is 12 Å wide, and a Si vacancy's by 0.18 eV (about 5%) in one of 11 Å. The search for forms had one round unless the method says two, and it can miss a lower one, above all in a glass. After one round, a harder search put some charge over 0.1 eV lower in r²SCAN in 18 of 70 random defects, by 0.55 eV on average (19% of those formation energies) and up to 1.3. After two, a third round did so in 8 of 50 others, by 0.47 eV on average (23% of those formation energies) and up to 1.0. A state with fewer than two unpaired electrons had our DFT code's light search for lower electronic states, and its standard one lowered none of 180 such states. In 139 defects, VASP's r²SCAN levels on the same structures differed by 0.02 eV on average (0.8% of the first layer's HSE06 gap).", "notes": ["In HSE06 these atoms have left their sites in the clean stack, by up to 2.2 Å: in charge +2, +1 and 0, O230. The energies and levels of such a charge include that rearrangement.", "In HSE06's charge +2 and 0 the stack's own anions have bonded to each other (O186–O189, O238–O256 and O67–O189), which takes two holes. A level that makes such a bond may be the stack's own, and the search reaches it beside only some defects.", "In a cell of twice the area, charge +2 relaxed to other bonds, which is part of its change there.", "The defect may have further levels in its own layer's wider gap, since a charge whose orbital lies in the bands of amorphous In₃GaZn₂O₈ can't be kept on it here.", "A level within about 1 eV of an edge of amorphous HfO₂ may be that of a carrier which the glass traps by itself, beside the defect."], "conventions": "Edges, levels and orbitals count from each functional's own valence edge of amorphous In₃GaZn₂O₈, where that layer comes nearest to the defect. A formation energy has the Fermi level there, and exchanges atoms with hcp Zn and hcp Hf. A solid element has its r²SCAN structure, a dense k-mesh, and no spin unless it's Cr, Mn, Fe, Co or Ni. A hybrid's energy for a metal is a doubtful zero, as the program often warned there of an unstable state, and its search lowered Co and Ni by 0.1 to 0.3 eV an atom. Atoms keep their numbers in the clean stack. The near atoms' places count from the defect's centre, with z across the layers. Each is at its periodic image nearest that, so a bond may cross the cell's edge. An IAO charge is an atom's charge in our DFT code's intrinsic atomic orbitals. A distortion includes any shift of whole layers against each other, which so small a cell can exaggerate.", "the_site_in_the_clean_stack_in_HSE06": {"atoms": [{"atom": "Hf155", "bonds_angstrom": ["O 2.078", "O 2.080", "O 2.090", "O 2.139", "O 2.199", "O 2.239", "O 2.471", "O 2.774"], "iao_charge": 1.55}]}, "band_edges_eV": {"HSE06": {"amorphous In₃GaZn₂O₈": {"valence": 0.0, "conduction": 2.26}, "amorphous HfO₂": {"valence": 0.05, "conduction": 5.6}}, "HISS": {"amorphous In₃GaZn₂O₈": {"valence": 0.0, "conduction": 3.19}, "amorphous HfO₂": {"valence": 0.04, "conduction": 6.4}}, "TASK": {"amorphous In₃GaZn₂O₈": {"valence": 0.0, "conduction": 2.07}, "amorphous HfO₂": {"valence": -0.14, "conduction": 5.18}}, "r²SCAN": {"amorphous In₃GaZn₂O₈": {"valence": 0.0, "conduction": 1.18}, "amorphous HfO₂": {"valence": -0.06, "conduction": 4.39}}}, "lowest held charges as the Fermi level rises through the gap of amorphous In₃GaZn₂O₈": {"HSE06": ["+2", "0", "−2"], "HISS": ["+2", "0", "−2"], "TASK": ["+2", "+1", "0", "−2"], "r²SCAN": ["+1", "0", "−2"]}, "charge_transition_levels": [{"charges": "+2/+1", "eV": {"HSE06": 1.05, "HISS": 1.5, "TASK": 0.02}, "against amorphous In₃GaZn₂O₈": {"in the gap": ["HSE06", "HISS", "TASK"]}, "in_HSE06": {"both_charges_can_be_the_lowest": false, "mass_weighted_distortion_angstrom_root_u": 8.4, "that without the shift of the whole amorphous In₃GaZn₂O₈ against the rest": 7.5, "note": "The two charges differ in their bonds, so the distortion and any relaxation energy include that rebonding, which may have a barrier.", "from the edges of amorphous In₃GaZn₂O₈, eV": {"over_valence": 1.05, "under_conduction": 1.21}, "from the edges of amorphous HfO₂, eV": {"over_valence": 1.01, "under_conduction": 4.55}, "eV in a cell of twice the area": 1.08}}, {"charges": "+2/0", "eV": {"HSE06": 0.94, "HISS": 1.35, "TASK": 0.06}, "against amorphous In₃GaZn₂O₈": {"in the gap": ["HSE06", "HISS", "TASK"]}, "in_HSE06": {"both_charges_can_be_the_lowest": true, "mass_weighted_distortion_angstrom_root_u": 18.1, "note": "The two charges differ in their bonds, so the distortion and any relaxation energy include that rebonding, which may have a barrier.", "from the edges of amorphous In₃GaZn₂O₈, eV": {"over_valence": 0.94, "under_conduction": 1.33}, "from the edges of amorphous HfO₂, eV": {"over_valence": 0.89, "under_conduction": 4.66}, "eV in a cell of twice the area": 0.93}}, {"charges": "+1/0", "eV": {"HSE06": 0.82, "HISS": 1.19, "TASK": 0.11, "r²SCAN": 0.16}, "against amorphous In₃GaZn₂O₈": {"in the gap": ["HSE06", "HISS", "TASK", "r²SCAN"]}, "in_HSE06": {"both_charges_can_be_the_lowest": false, "mass_weighted_distortion_angstrom_root_u": 16.0, "note": "The two charges differ in their bonds, so the distortion and any relaxation energy include that rebonding, which may have a barrier.", "from the edges of amorphous In₃GaZn₂O₈, eV": {"over_valence": 0.82, "under_conduction": 1.45}, "from the edges of amorphous HfO₂, eV": {"over_valence": 0.77, "under_conduction": 4.78}, "at the fixed atoms of charge +1": {"vertical_level_eV": 2.34, "relaxation_energy_eV": 1.52}, "eV in a cell of twice the area": 0.78}}, {"charges": "0/−1", "eV": {"HSE06": 2.01, "HISS": 2.37, "TASK": 0.7, "r²SCAN": 0.86}, "against amorphous In₃GaZn₂O₈": {"in the gap": ["HSE06", "HISS", "TASK", "r²SCAN"]}, "in_HSE06": {"both_charges_can_be_the_lowest": false, "mass_weighted_distortion_angstrom_root_u": 18.4, "note": "The two charges differ in their bonds, so the distortion and any relaxation energy include that rebonding, which may have a barrier.", "from the edges of amorphous In₃GaZn₂O₈, eV": {"over_valence": 2.01, "under_conduction": 0.25}, "from the edges of amorphous HfO₂, eV": {"over_valence": 1.96, "under_conduction": 3.59}, "eV in a cell of twice the area": 2.18}}, {"charges": "0/−2", "eV": {"HSE06": 1.68, "HISS": 2.13, "TASK": 0.58, "r²SCAN": 0.75}, "against amorphous In₃GaZn₂O₈": {"in the gap": ["HSE06", "HISS", "TASK", "r²SCAN"]}, "in_HSE06": {"both_charges_can_be_the_lowest": true, "mass_weighted_distortion_angstrom_root_u": 18.2, "note": "The two charges differ in their bonds, so the distortion and any relaxation energy include that rebonding, which may have a barrier.", "from the edges of amorphous In₃GaZn₂O₈, eV": {"over_valence": 1.68, "under_conduction": 0.59}, "from the edges of amorphous HfO₂, eV": {"over_valence": 1.63, "under_conduction": 3.93}, "eV in a cell of twice the area": 1.75}}, {"charges": "−1/−2", "eV": {"HSE06": 1.34, "HISS": 1.89, "TASK": 0.45, "r²SCAN": 0.63}, "against amorphous In₃GaZn₂O₈": {"in the gap": ["HSE06", "HISS", "TASK", "r²SCAN"]}, "in_HSE06": {"both_charges_can_be_the_lowest": false, "mass_weighted_distortion_angstrom_root_u": 5.9, "note": "The two charges differ in their bonds, so the distortion and any relaxation energy include that rebonding, which may have a barrier.", "from the edges of amorphous In₃GaZn₂O₈, eV": {"over_valence": 1.34, "under_conduction": 0.92}, "from the edges of amorphous HfO₂, eV": {"over_valence": 1.3, "under_conduction": 4.26}, "at the fixed atoms of charge −1": {"vertical_level_eV": 2.66, "relaxation_energy_eV": 1.32}, "at the fixed atoms of charge −2": {"vertical_level_eV": 0.36, "relaxation_energy_eV": 0.99}, "eV in a cell of twice the area": 1.33}}], "U = E(q+1) + E(q−1) − 2E(q), in eV, by q": {"+1": {"HSE06": -0.24, "HISS": -0.31, "TASK": 0.08}, "0": {"HSE06": 1.19, "HISS": 1.18, "TASK": 0.59, "r²SCAN": 0.7}, "−1": {"HSE06": -0.67, "HISS": -0.48, "TASK": -0.24, "r²SCAN": -0.23}}, "charge_states": [{"charge": "+2", "formation_energy_eV": {"HSE06": 7.17, "HISS": 6.84}, "in_HSE06": {"net_spin_moment_mu_B": 0, "atoms": [{"atom": "Zn261", "bonds_angstrom": {"O192": 1.962, "O230": 1.987, "O189": 2.02, "O256": 2.202, "O106": 2.284}, "iao_charge": 1.51}, {"atom": "In24", "bonds_angstrom": {"O77": 2.078, "O253": 2.093, "O93": 2.157, "O222": 2.206, "O231": 2.284}, "iao_charge": 1.25, "iao_charge_in_the_clean_stack": 1.25}, {"atom": "O206", "bonds_angstrom": {"Ga18": 1.908, "Zn49": 2.164, "In13": 2.171}, "bond_angles_degrees": [85.0, 116.4, 127.8], "iao_charge": -0.92, "iao_charge_in_the_clean_stack": -0.82}, {"atom": "In27", "bonds_angstrom": {"O75": 2.068, "O81": 2.08, "O181": 2.095, "O234": 2.198, "O240": 2.294}, "iao_charge": 1.18, "iao_charge_in_the_clean_stack": 1.16}, {"atom": "O207", "bonds_angstrom": {"Hf149": 2.045, "In31": 2.139, "Hf150": 2.303}, "bond_angles_degrees": [99.6, 109.4, 129.6], "iao_charge": -0.81, "iao_charge_in_the_clean_stack": -0.83}, {"atom": "In32", "bonds_angstrom": {"O70": 2.099, "O231": 2.149, "O192": 2.189, "O75": 2.189, "O93": 2.208, "O233": 2.226}, "iao_charge": 1.17, "iao_charge_in_the_clean_stack": 1.17}, {"atom": "O230", "bonds_angstrom": {"Zn44": 1.968, "Zn261": 1.987, "In35": 2.188, "Hf169": 2.266}, "bond_angles_degrees": [91.1, 105.0, 109.0, 112.3, 115.3, 122.9], "iao_charge": -1.1, "iao_charge_in_the_clean_stack": -0.99}, {"atom": "In35", "bonds_angstrom": {"O103": 2.123, "O234": 2.125, "O134": 2.132, "O62": 2.161, "O230": 2.188}, "iao_charge": 1.12, "iao_charge_in_the_clean_stack": 1.12}], "new_bonds_angstrom": {"In24–O231": 2.28, "In27–O240": 2.29, "In35–O230": 2.19, "Zn44–O230": 1.97, "Zn49–O206": 2.16, "Zn50–O125": 2.0, "O106–Zn261": 2.28, "Hf142–O186": 2.12, "Hf169–O189": 2.51, "Hf169–O230": 2.27, "Hf175–O186": 2.32, "O186–O189": 1.44, "O189–Zn261": 2.02, "O192–Zn261": 1.96, "O230–Zn261": 1.99, "O238–O256": 1.46, "O256–Zn261": 2.2}, "broken_bonds_angstrom": {"In24–O206": 2.64, "In27–O207": 2.73, "In32–O230": 4.11, "In35–O238": 2.51, "Zn44–O186": 5.4, "Zn50–O230": 3.77, "O67–Hf145": 2.91, "Hf152–O231": 3.14, "Hf169–O186": 3.33}, "largest_move_of_a_host_atom_angstrom": {"within 5 Å": 3.27, "beyond": 0.6}, "included_correction_for_periodic_images_eV": 0.2, "near_atoms_angstrom": {"Zn261": [0.11, -0.06, 0.23], "O189": [-0.67, -1.16, -1.27], "O256": [-1.33, 1.59, -0.01], "O230": [-1.2, -1.07, 1.32], "O192": [1.99, -0.46, 0.65], "O106": [1.08, 1.25, -1.37], "O186": [-1.07, -0.23, -2.29], "O238": [-2.13, 1.75, 1.21], "O125": [0.57, 2.76, 1.2], "Hf142": [0.83, 0.06, -3.19], "Hf162": [0.19, 3.21, -0.82], "Hf151": [3.08, 0.7, -1.03], "Hf169": [-2.65, -2.12, -0.06], "Zn44": [-0.43, -2.29, 2.66], "O244": [-3.47, -0.45, -0.91], "Zn50": [-0.06, 2.12, 2.99], "Hf149": [-3.33, 1.52, -0.62], "In32": [2.55, -0.24, 2.75], "In35": [-2.46, -0.13, 2.85], "O231": [1.4, -1.99, 3.22], "O70": [1.87, 1.65, 3.36], "O62": [-3.83, -1.29, 1.64], "O103": [-1.29, 1.07, 4.15], "O134": [-2.02, -1.95, 3.85], "O233": [4.03, -1.76, 2.08], "O207": [-4.96, 1.64, 0.61], "O75": [4.55, 0.66, 2.85], "In31": [5.42, -0.32, 1.16], "O234": [-4.04, 0.88, 3.86], "In13": [1.64, -4.35, 3.3], "O93": [3.15, -0.43, 4.87], "Hf150": [4.88, 3.31, -0.47], "O77": [-0.04, -1.56, 5.86], "In24": [1.92, -2.11, 5.44], "O81": [-3.74, 3.62, 3.33], "O181": [4.32, 4.08, 2.85], "O206": [0.39, -4.22, 5.07], "Zn49": [-1.08, -5.26, 3.87], "O222": [3.2, -3.69, 4.61], "In27": [-5.44, 2.43, 3.18], "O240": [4.42, 2.68, 5.15], "O253": [2.58, -1.68, 7.39], "Ga18": [0.74, -4.95, 6.8]}}, "change of HSE06's formation energy in a cell of twice the area, eV": -0.08}, {"charge": "+1", "formation_energy_eV": {"HSE06": 8.22, "HISS": 8.34, "r²SCAN": 9.08}, "in_HSE06": {"net_spin_moment_mu_B": 1, "atoms": [{"atom": "Zn261", "bonds_angstrom": {"O192": 1.994, "O230": 1.996, "O189": 2.03, "O256": 2.067}, "bond_angles_degrees": [83.7, 91.3, 101.3, 107.5, 111.9, 143.1], "iao_charge": 1.51}, {"atom": "O256", "bonds_angstrom": {"Zn261": 2.067, "Hf149": 2.075, "Hf162": 2.167}, "bond_angles_degrees": [102.5, 125.9, 131.6], "iao_charge": -0.64, "iao_charge_in_the_clean_stack": -0.74}, {"atom": "O238", "bonds_angstrom": {"Zn46": 1.953, "Hf149": 2.164, "In35": 2.193}, "bond_angles_degrees": [109.3, 119.7, 123.5], "iao_charge": -0.87, "iao_charge_in_the_clean_stack": -1.0}, {"atom": "In27", "bonds_angstrom": {"O81": 2.07, "O75": 2.072, "O181": 2.105, "O234": 2.198, "O240": 2.216}, "iao_charge": 1.17, "iao_charge_in_the_clean_stack": 1.16}, {"atom": "O207", "bonds_angstrom": {"Hf149": 2.065, "In31": 2.103, "Hf150": 2.231}, "bond_angles_degrees": [102.9, 112.1, 132.8], "iao_charge": -0.81, "iao_charge_in_the_clean_stack": -0.83}, {"atom": "In32", "bonds_angstrom": {"O70": 2.101, "O231": 2.141, "O75": 2.194, "O192": 2.209, "O93": 2.225, "O233": 2.228}, "iao_charge": 1.16, "iao_charge_in_the_clean_stack": 1.17}, {"atom": "O230", "bonds_angstrom": {"Zn44": 1.95, "Zn261": 1.996, "Hf169": 2.203, "In35": 2.253}, "bond_angles_degrees": [91.8, 105.4, 110.3, 112.4, 117.0, 118.5], "iao_charge": -1.1, "iao_charge_in_the_clean_stack": -0.99}, {"atom": "Zn44", "bonds_angstrom": {"O231": 1.94, "O230": 1.95, "O134": 2.008, "O110": 2.017}, "bond_angles_degrees": [90.0, 93.6, 109.8, 119.1, 123.1, 123.8], "iao_charge": 1.51, "iao_charge_in_the_clean_stack": 1.53}], "new_bonds_angstrom": {"In24–O231": 2.31, "In27–O240": 2.22, "In35–O230": 2.25, "Zn44–O230": 1.95, "Zn50–O125": 1.99, "Hf142–O186": 2.11, "Hf169–O189": 2.61, "Hf169–O230": 2.2, "Hf175–O186": 2.32, "O186–O189": 1.44, "O189–Zn261": 2.03, "O192–Zn261": 1.99, "O230–Zn261": 2.0, "O256–Zn261": 2.07}, "broken_bonds_angstrom": {"In27–O207": 2.96, "In32–O230": 4.09, "Zn44–O186": 5.42, "Zn50–O230": 3.72, "Hf152–O231": 3.14, "Hf169–O186": 3.41}, "largest_move_of_a_host_atom_angstrom": {"within 5 Å": 3.35, "beyond": 0.48}, "hirshfeld_spins": {"O256": 0.57, "O238": 0.34}, "hyperfine_couplings_MHz": [{"atom": "O256", "isotope": "O-17", "isotropic": -68.6, "principal_values": [-265.8, 28.9, 31.2]}, {"atom": "O238", "isotope": "O-17", "isotropic": -75.3, "principal_values": [-195.3, -15.4, -15.1]}, {"atom": "Zn261", "isotope": "Zn-67", "isotropic": -11.1, "principal_values": [-11.8, -11.0, -10.6]}, {"atom": "O186", "isotope": "O-17", "isotropic": -4.1, "principal_values": [-11.4, -0.5, -0.3]}], "localised_orbitals": [{"eV": 2.06, "spin": "down", "filling": 0.0, "share_on_the_near_atoms": 0.87, "largest_shares": {"O256": 0.5, "O238": 0.3}}], "included_correction_for_periodic_images_eV": 0.06, "near_atoms_angstrom": {"Zn261": [0.06, 0.02, 0.22], "O189": [-0.56, -1.15, -1.32], "O256": [-1.16, 1.57, -0.39], "O230": [-1.22, -1.08, 1.28], "O192": [1.95, -0.47, 0.61], "O106": [1.23, 1.26, -1.52], "O186": [-0.96, -0.27, -2.38], "O125": [0.57, 2.68, 1.14], "O238": [-2.38, 1.65, 1.45], "Hf162": [0.28, 3.11, -0.92], "Hf169": [-2.62, -2.13, -0.06], "Hf151": [3.14, 0.68, -1.05], "Hf142": [0.93, 0.05, -3.26], "Zn44": [-0.46, -2.27, 2.64], "O244": [-3.38, -0.45, -0.92], "Zn50": [-0.15, 2.1, 2.9], "Hf149": [-3.23, 1.51, -0.54], "In32": [2.5, -0.24, 2.74], "In35": [-2.52, -0.05, 2.81], "O231": [1.38, -2.0, 3.2], "O70": [1.8, 1.65, 3.35], "Zn46": [-2.43, 3.51, 2.04], "O134": [-2.03, -1.91, 3.83], "O233": [4.0, -1.75, 2.08], "O110": [-0.23, -4.26, 2.39], "O207": [-5.0, 1.59, 0.52], "O75": [4.49, 0.68, 2.86], "In31": [5.39, -0.3, 1.19], "O234": [-4.12, 0.87, 3.93], "O93": [3.08, -0.45, 4.88], "Hf150": [4.92, 3.28, -0.46], "O81": [-3.83, 3.64, 3.4], "O181": [4.25, 4.1, 2.89], "In27": [5.48, 2.44, 3.31], "O240": [4.34, 2.71, 5.19]}}, "change of HSE06's formation energy in a cell of twice the area, eV": -0.05, "higher_forms_without_the_electronic_search": {"r²SCAN": [{"eV_higher": 0.22, "net_spin_moment_mu_B": 1, "new_bonds_angstrom": {"In24–O231": 2.42, "Zn44–O230": 1.97, "Zn50–O125": 1.98, "Hf141–O186": 2.3, "Hf169–O230": 2.18, "Hf175–O186": 2.3, "O186–O208": 1.49, "O189–Zn261": 1.93, "O192–Zn261": 2.03, "O230–Zn261": 1.98, "O256–Zn261": 2.05}, "broken_bonds_angstrom": {"In32–O230": 4.21, "Zn44–O186": 4.87, "Zn50–O230": 3.79, "Hf141–O208": 3.14, "Hf152–O231": 2.96}}, {"eV_higher": 0.37, "net_spin_moment_mu_B": 1, "new_bonds_angstrom": {"In5–O260": 2.37, "In24–O231": 2.28, "In27–O240": 2.23, "In35–O230": 2.17, "Zn44–O230": 1.97, "Zn50–O125": 2.01, "Zn54–O96": 2.25, "O99–Hf162": 2.69, "O106–Zn261": 2.2, "Hf141–O186": 2.25, "Hf144–O195": 2.56, "Hf175–O189": 2.38, "O186–O189": 1.48, "O186–Zn261": 2.1, "O192–Zn261": 2.08, "O230–Zn261": 1.94, "O256–Zn261": 2.09}, "broken_bonds_angstrom": {"In5–O195": 3.31, "In27–O207": 2.97, "In32–O230": 3.28, "Zn44–O186": 4.07, "Zn50–O96": 2.66, "Hf141–O189": 3.05, "Hf152–O231": 3.04}}, {"eV_higher": 0.65, "net_spin_moment_mu_B": 1, "new_bonds_angstrom": {"In35–O230": 2.15, "Zn44–O230": 2.0, "Zn50–O125": 2.17, "O125–Zn261": 2.18, "O186–O189": 1.46, "O186–Zn261": 2.04, "O192–Zn261": 2.09, "O230–Zn261": 1.97, "O256–Zn261": 2.15}, "broken_bonds_angstrom": {"In32–O230": 2.94, "Zn44–O186": 3.33}}]}}, {"charge": "0", "formation_energy_eV": {"HSE06": 9.04, "HISS": 9.53, "r²SCAN": 9.23}, "in_HSE06": {"net_spin_moment_mu_B": 0, "atoms": [{"atom": "Zn261", "bonds_angstrom": {"O186": 1.988, "O230": 2.001, "O256": 2.045, "O192": 2.104}, "bond_angles_degrees": [88.0, 101.3, 105.4, 107.7, 110.9, 136.2], "iao_charge": 1.52}, {"atom": "In32", "bonds_angstrom": {"O70": 2.089, "O231": 2.16, "O75": 2.172, "O192": 2.189, "O93": 2.223, "O233": 2.311}, "iao_charge": 1.16, "iao_charge_in_the_clean_stack": 1.17}, {"atom": "O230", "bonds_angstrom": {"Zn44": 1.949, "Zn261": 2.001, "Hf169": 2.143, "In35": 2.353}, "bond_angles_degrees": [90.7, 103.5, 108.6, 113.5, 117.8, 119.9], "iao_charge": -1.09, "iao_charge_in_the_clean_stack": -0.99}, {"atom": "Zn44", "bonds_angstrom": {"O230": 1.949, "O231": 1.953, "O110": 2.001, "O134": 2.04}, "bond_angles_degrees": [91.0, 91.1, 105.3, 112.7, 129.3, 132.3], "iao_charge": 1.51, "iao_charge_in_the_clean_stack": 1.53}, {"atom": "O186", "bonds_angstrom": {"Zn261": 1.988, "Hf142": 2.025, "Hf141": 2.088}, "bond_angles_degrees": [104.9, 111.8, 125.6], "iao_charge": -0.92, "iao_charge_in_the_clean_stack": -0.9}, {"atom": "Zn50", "bonds_angstrom": {"O125": 1.978, "O96": 2.055, "O103": 2.082, "O70": 2.1}, "bond_angles_degrees": [83.7, 84.1, 103.2, 104.7, 113.8, 165.8], "iao_charge": 1.48, "iao_charge_in_the_clean_stack": 1.51}, {"atom": "O67", "bonds_angstrom": {"O189": 1.439, "Hf152": 2.093, "Zn53": 2.207, "Hf145": 2.346}, "bond_angles_degrees": [69.8, 98.6, 104.5, 113.6, 114.4, 152.6], "iao_charge": -0.46, "iao_charge_in_the_clean_stack": -0.84}, {"atom": "Hf141", "bonds_angstrom": {"O186": 2.088, "O126": 2.089, "O94": 2.097, "O135": 2.1, "O189": 2.144, "O184": 2.188, "O208": 2.265}, "iao_charge": 1.53, "iao_charge_in_the_clean_stack": 1.53}], "new_bonds_angstrom": {"Zn44–O230": 1.95, "Zn50–O125": 1.98, "O67–O189": 1.44, "Hf141–O186": 2.09, "Hf142–O186": 2.02, "Hf152–O189": 2.09, "Hf169–O230": 2.14, "O186–Zn261": 1.99, "O192–Zn261": 2.1, "O230–Zn261": 2.0, "O256–Zn261": 2.04}, "broken_bonds_angstrom": {"In32–O230": 4.13, "Zn44–O186": 4.46, "Zn50–O230": 3.68, "O67–Hf141": 2.96, "Hf142–O189": 3.68, "Hf169–O186": 3.31}, "largest_move_of_a_host_atom_angstrom": {"within 5 Å": 2.82, "beyond": 0.22}, "included_correction_for_periodic_images_eV": 0.0, "near_atoms_angstrom": {"Zn261": [0.0, 0.0, 0.0], "O186": [-0.26, -0.82, -1.79], "O230": [-1.24, -1.1, 1.12], "O256": [-1.11, 1.59, -0.64], "O192": [2.0, -0.32, 0.56], "O106": [1.38, 1.38, -1.62], "O189": [1.04, -2.56, -0.53], "O125": [0.6, 2.61, 1.08], "Hf162": [0.25, 3.01, -0.99], "O238": [-2.32, 1.62, 1.61], "Hf142": [0.96, 0.0, -3.18], "Zn44": [-0.46, -2.34, 2.4], "Hf151": [3.19, 0.7, -1.02], "Zn50": [-0.24, 2.04, 2.78], "Hf169": [-2.72, -2.14, -0.02], "Hf149": [-3.08, 1.55, -0.42], "O244": [-3.42, -0.39, -0.86], "Hf141": [-0.26, -2.87, -2.2], "O231": [1.47, -2.11, 2.59], "In32": [2.47, -0.19, 2.7], "Hf152": [2.77, -2.41, 0.63], "In35": [-2.49, -0.07, 2.83], "O94": [-1.43, -3.65, -0.65], "O67": [1.3, -3.81, 0.13], "O70": [1.75, 1.65, 3.35], "O208": [-2.42, -2.29, -2.58], "O135": [0.78, -1.93, -3.77], "O103": [-1.35, 1.09, 4.25], "O134": [-1.94, -1.95, 3.75], "O233": [4.08, -1.73, 2.09], "O110": [-0.25, -4.33, 2.4], "Zn53": [-0.52, -4.98, 0.56], "O184": [1.44, -4.18, -2.6], "O96": [-1.02, 3.76, 3.58], "O75": [4.45, 0.68, 2.87], "O126": [-0.94, -4.41, -3.44], "O93": [3.01, -0.48, 4.84], "Hf145": [2.42, -5.38, -1.21]}}, "change of HSE06's formation energy in a cell of twice the area, eV": -0.09, "higher_forms_without_the_electronic_search": {"HSE06": [{"eV_higher": 0.06, "net_spin_moment_mu_B": 0, "new_bonds_angstrom": {"In24–O231": 2.31, "In35–O230": 2.31, "Zn44–O230": 1.94, "Zn50–O125": 2.02, "Hf142–O186": 2.1, "Hf169–O189": 2.67, "Hf169–O230": 2.18, "Hf175–O186": 2.31, "O186–O189": 1.43, "O189–Zn261": 2.04, "O192–Zn261": 2.06, "O230–Zn261": 2.01, "O256–Zn261": 2.02}, "broken_bonds_angstrom": {"In32–O230": 4.05, "Zn44–O186": 5.44, "Zn50–O230": 3.62, "Hf152–O231": 3.13, "Hf169–O186": 3.47}}], "r²SCAN": [{"eV_higher": 0.53, "net_spin_moment_mu_B": 2, "new_bonds_angstrom": {"In35–O186": 2.38, "Zn50–O125": 2.05, "O186–Zn261": 1.98, "O189–Zn261": 2.01, "O192–Zn261": 2.05, "O230–Zn261": 2.08, "O256–Zn261": 2.12}}, {"eV_higher": 0.74, "net_spin_moment_mu_B": 0, "new_bonds_angstrom": {"In35–O230": 2.18, "Zn44–O230": 1.99, "O125–Zn261": 2.15, "O186–O189": 1.46, "O186–Zn261": 2.04, "O192–Zn261": 2.18, "O230–Zn261": 1.97, "O256–Zn261": 2.09}, "broken_bonds_angstrom": {"In32–O230": 2.9, "Zn44–O186": 3.23}}, {"eV_higher": 0.79, "net_spin_moment_mu_B": 0, "new_bonds_angstrom": {"In24–O231": 2.29, "In27–O240": 2.26, "In35–O186": 2.25, "Zn50–O125": 2.03, "O106–Zn261": 2.17, "O186–O230": 1.52, "O189–Zn261": 1.94, "O192–Zn261": 2.17, "O230–Zn261": 1.93, "O256–Zn261": 2.03}, "broken_bonds_angstrom": {"In27–O207": 2.82, "In32–O230": 2.63, "Hf152–O231": 3.2}}, {"eV_higher": 0.87, "net_spin_moment_mu_B": 0, "new_bonds_angstrom": {"Zn50–O125": 2.06, "O186–Zn261": 1.99, "O189–Zn261": 2.0, "O192–Zn261": 2.1, "O230–Zn261": 2.02, "O256–Zn261": 2.1}}]}}, {"charge": "−1", "formation_energy_eV": {"HSE06": 11.05, "HISS": 11.9, "r²SCAN": 10.09}, "in_HSE06": {"net_spin_moment_mu_B": 1, "atoms": [{"atom": "Zn261", "bonds_angstrom": {"O189": 1.968, "O186": 1.969, "O256": 2.029, "O192": 2.069}, "bond_angles_degrees": [94.4, 95.3, 98.1, 108.4, 111.8, 136.2], "iao_charge": 1.52}, {"atom": "O230", "bonds_angstrom": {"Zn50": 2.001, "In32": 2.358, "In35": 2.376}, "bond_angles_degrees": [87.0, 102.9, 166.9], "iao_charge": -0.67, "iao_charge_in_the_clean_stack": -0.99}, {"atom": "Zn50", "bonds_angstrom": {"O125": 1.94, "O230": 2.001, "O96": 2.051, "O238": 2.204}, "bond_angles_degrees": [86.8, 91.8, 103.1, 105.7, 112.3, 143.6], "iao_charge": 1.51, "iao_charge_in_the_clean_stack": 1.51}, {"atom": "O103", "bonds_angstrom": {"Zn54": 1.913, "In1": 2.065, "In35": 2.144}, "bond_angles_degrees": [96.9, 116.5, 124.4], "iao_charge": -1.01, "iao_charge_in_the_clean_stack": -1.05}], "new_bonds_angstrom": {"Zn50–O125": 1.94, "Zn50–O238": 2.2, "O186–Zn261": 1.97, "O189–Zn261": 1.97, "O192–Zn261": 2.07, "O256–Zn261": 2.03}, "broken_bonds_angstrom": {"Zn50–O103": 2.65}, "largest_move_of_a_host_atom_angstrom": {"within 5 Å": 0.88, "beyond": 0.31}, "hirshfeld_spins": {"O230": 0.76}, "hyperfine_couplings_MHz": [{"atom": "O230", "isotope": "O-17", "isotropic": -46.6, "principal_values": [-294.8, 77.1, 78.0]}, {"atom": "O186", "isotope": "O-17", "isotropic": -45.3, "principal_values": [-86.1, -25.0, -24.8]}, {"atom": "O70", "isotope": "O-17", "isotropic": -11.9, "principal_values": [-29.7, -3.2, -2.9]}, {"atom": "Hf169", "isotope": "Hf-177", "isotropic": 19.3, "principal_values": [16.3, 16.4, 25.3]}], "localised_orbitals": [{"eV": 2.49, "spin": "down", "filling": 0.0, "share_on_the_near_atoms": 0.84, "largest_shares": {"O230": 0.67, "O186": 0.11}}], "included_correction_for_periodic_images_eV": 0.05, "near_atoms_angstrom": {"Zn261": [0.01, 0.01, 0.02], "O189": [-0.08, -0.96, -1.69], "O186": [-1.22, -1.21, 0.95], "O256": [-1.04, 1.62, -0.62], "O192": [1.99, -0.39, 0.48], "O106": [1.41, 1.39, -1.65], "O230": [-0.06, 0.11, 2.61], "O125": [0.73, 2.82, 0.94], "Zn50": [-0.29, 2.09, 2.43], "Hf162": [0.32, 3.05, -1.05], "O238": [-2.3, 1.67, 1.64], "Zn44": [-0.41, -2.25, 2.38], "Hf142": [0.99, -0.06, -3.16], "Hf151": [3.21, 0.7, -1.03], "Hf149": [-3.04, 1.58, -0.39], "Hf169": [-2.72, -2.12, -0.1], "In32": [2.28, -0.15, 2.67], "O244": [-3.45, -0.32, -0.85], "In35": [-2.41, 0.0, 2.94], "O103": [-1.6, 1.17, 4.55], "O96": [-0.95, 3.77, 3.4], "Zn54": [-3.13, 2.28, 4.82], "In1": [-0.72, 0.38, 6.24]}}, "change of HSE06's formation energy in a cell of twice the area, eV": 0.08}, {"charge": "−2", "formation_energy_eV": {"HSE06": 12.39, "HISS": 13.79, "r²SCAN": 10.72}, "in_HSE06": {"net_spin_moment_mu_B": 0, "atoms": [{"atom": "Zn261", "bonds_angstrom": {"O186": 1.975, "O189": 2.075, "O256": 2.081, "O230": 2.117, "O192": 2.16}, "iao_charge": 1.52}, {"atom": "Zn50", "bonds_angstrom": {"O230": 1.915, "O125": 2.012, "O96": 2.034, "O70": 2.15}, "bond_angles_degrees": [85.4, 86.4, 98.4, 103.8, 108.1, 154.7], "iao_charge": 1.5, "iao_charge_in_the_clean_stack": 1.51}, {"atom": "O103", "bonds_angstrom": {"Zn54": 1.916, "In1": 2.058, "In35": 2.151}, "bond_angles_degrees": [98.5, 116.8, 124.1], "iao_charge": -1.02, "iao_charge_in_the_clean_stack": -1.05}], "new_bonds_angstrom": {"In35–O230": 2.33, "Zn50–O125": 2.01, "O186–Zn261": 1.98, "O189–Zn261": 2.08, "O192–Zn261": 2.16, "O230–Zn261": 2.12, "O256–Zn261": 2.08}, "broken_bonds_angstrom": {"Zn50–O103": 2.53}, "largest_move_of_a_host_atom_angstrom": {"within 5 Å": 0.62, "beyond": 0.34}, "included_correction_for_periodic_images_eV": 0.23, "near_atoms_angstrom": {"Zn261": [-0.06, -0.01, 0.26], "O189": [-0.04, -0.96, -1.58], "O256": [-1.08, 1.59, -0.6], "O186": [-1.27, -1.45, 0.86], "O192": [2.05, -0.43, 0.48], "O230": [-0.02, 0.18, 2.37], "O106": [1.4, 1.42, -1.62], "O125": [0.68, 2.87, 1.01], "Hf162": [0.27, 3.01, -0.98], "Hf142": [0.94, -0.06, -3.08], "Zn44": [-0.38, -2.24, 2.34], "O238": [-2.46, 1.61, 1.59], "Zn50": [-0.12, 2.07, 2.67], "Hf151": [3.2, 0.69, -1.02], "Hf149": [-3.09, 1.55, -0.4], "Hf169": [-2.79, -2.18, -0.13], "O244": [-3.5, -0.36, -0.88], "In35": [-2.28, -0.02, 2.88], "O70": [1.89, 1.89, 3.4], "O103": [-1.59, 1.17, 4.53], "O96": [-0.93, 3.76, 3.45], "Zn54": [-3.15, 2.24, 4.79], "In1": [-0.71, 0.39, 6.22]}}, "change of HSE06's formation energy in a cell of twice the area, eV": 0.06}], "to_add_to_HSE06's_formation_energies_eV": {"with Hf from amorphous HfO₂ that is in equilibrium with the element O": -10.39}, "charges_tried_and_not_held": {"r²SCAN": {"+4": "a hole lay in the stack's own filled states, wholly or in part", "+3": "a hole lay in the stack's own filled states, wholly or in part", "+2": "a hole lay in the stack's own filled states, wholly or in part"}}, "agreement_of_the_functionals": {"formation_energies_of_one_sign": "5 of 5"}, "run_times": ["r²SCAN relaxation in our DFT code, 28 runs (260 atoms): 135 to 3,985 s each on 16 vCPUs (AMD EPYC, Intel Xeon, Intel Xeon 6975P-C).", "search of the defect's forms with the learned potential PET-MAD, 2 runs (260 atoms): 223 to 294 s each on 16 vCPUs (AMD EPYC).", "r²SCAN single point with a search for lower states in our DFT code (260 atoms): 209 s on 32 vCPUs (AMD EPYC).", "r²SCAN rough single points on the proposed forms in our DFT code, 3 runs (260 atoms): 176 to 394 s each on 16 vCPUs (AMD EPYC, Intel Xeon).", "relaxations with a learned potential, and not DFT, 8 runs (260 atoms): 8 to 22 s each on one shared H100.", "r²SCAN relaxation in our DFT code, 10 runs (260 atoms): 15 to 73 s each on one H100.", "r²SCAN single point with a search for lower states in our DFT code, 5 runs (260 atoms): 18 to 20 s each on one H100.", "HSE06 relaxation in our DFT code (260 atoms): 35 s on one H200.", "HSE06 single point with a search for lower states in our DFT code (260 atoms): 1,199 s on 32 vCPUs (AMD EPYC).", "HSE06 relaxation in our DFT code, 12 runs (260 to 520 atoms): 23 to 222 s each on one H100.", "HSE06 single point with a search for lower states in our DFT code, 8 runs (260 atoms): 64 to 164 s each on one H100.", "HISS single point with a search for lower states in our DFT code, 5 runs (260 atoms): 81 to 96 s each on one H100.", "HISS single point with a search for lower states in our DFT code (260 atoms): 1,479 s on 32 vCPUs (AMD EPYC).", "TASK single point with a search for lower states in our DFT code, 5 runs (260 atoms): 19 to 22 s each on one H100.", "TASK single point with a search for lower states in our DFT code (260 atoms): 177 s on 32 vCPUs (AMD EPYC)."]}